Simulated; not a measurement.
{"formula": "Lu4Po3S4", "space_group": "C2/m", "property": "relaxed structure and formation energy", "method": {"name": "r²SCAN+rVV10", "program": "our DFT code", "known_error": "On compounds with a large volume per atom in our tests, it missed measured formation enthalpies by 0.06 eV per atom and volumes by 1.7% on average."}, "notes": ["A learned potential took the relaxation's first steps, and DFT finished it. No distortion of lower symmetry was looked for, except any that an order of spins or orbitals brings, so the crystal may be unstable against one.", "The values with spin–orbit coupling rest on a further run, with no atom moved. All the others leave it out. In our tests on six compounds, our DFT code and VASP differed by 0.01 eV per atom on average in the coupling's effect on the formation energy.", "The hull is built from a list of measured and predicted phases of these elements, in the same method. Most of those were relaxed by a learned potential and then loosely by DFT, which in a few left the potential's cell as it was.", "Without spin–orbit coupling, which lowers free atoms of Tl, Pb, Bi and Po, the cohesive energy is too high.", "The density takes Po's mass number as 209.", "A label such as Po1 counts that element's sites, in the structure's order.", "Our list of phases has no other structure of this formula, so none was compared.", "Nearly all the compounds of Po from which the hull is built are copies of like elements' compounds, so a missing competing phase is likelier than usual.", "Polonium has no stable isotope, so this crystal is radioactive.", "Its two gaps alone don't show whether spin–orbit coupling has inverted the bands.", "Without spin–orbit coupling, the gap in r²SCAN+rVV10 of a compound of Pb, Bi or Po can be far wider than the real one, as it is in PbTe and Bi₂Te₃.", "With spin–orbit coupling a gap in r²SCAN+rVV10 is usually too narrow, unless the bands are inverted, so it needn't be nearer the real one than the gap without."], "structure": {"cell": {"a": 6.597, "b": 13.797, "c": 6.583, "beta": 102.9}, "sites": [["Lu", "8j", 0.2348, 0.3369, 0.7416], ["Po", "2a", 0, 0, 0], ["Po", "4i", 0.3562, 0, 0.648], ["S", "4g", 0, 0.2803, 0], ["S", "4h", 0, 0.2114, 0.5]], "relaxed_in": "r²SCAN+rVV10", "before_relaxation": {"source": "a guess, made by putting other elements into another crystal's structure, with its cell estimated from like compounds, by learned potentials and a fit to DFT's volumes", "space_group": "C2/m", "cell": {"a": 6.687, "b": 13.699, "c": 6.679, "beta": 104.08}, "sites": [["Lu", "8j", 0.2378, 0.3347, 0.743], ["Po", "2a", 0, 0, 0], ["Po", "4i", 0.3605, 0, 0.642], ["S", "4g", 0, 0.2851, 0], ["S", "4h", 0, 0.2084, 0.5]]}}, "values": {"formation_energy_eV_per_atom": -1.776, "energy_above_hull_meV_per_atom": 6, "cohesive_energy_eV_per_atom": 5.23, "band_gap_eV": 1.1, "gap_is_direct": true, "least_direct_gap_eV": 1.1, "density_g_per_cm3": 8.27, "volume_Å3_per_atom": 26.55, "magnetic_order": "none", "formation_energy_with_spin_orbit_eV_per_atom": -1.724, "band_gap_with_spin_orbit_eV": 0.85, "least_direct_gap_with_spin_orbit_eV": 0.85, "dimensions_of_bonding": 3, "is_polar": false, "nearest_neighbours_Å": {"Lu–S": 2.61, "Po–Po": 3.01, "Lu–Po": 3.11}, "neighbours": {"Lu": "4 S at 2.61 to 2.70 Å and 3 Po (1 at 3.11, 1 at 3.32 and 1 at 3.36 Å) [LuS₄, all to one side, with angles of 79, 81, 102 and 148°]", "Po1": "4 Lu at 3.11 Å and 2 Po at 3.65 Å", "Po2": "2 Po at 3.01 and 3.65 Å and 4 Lu (2 at 3.32 and 2 at 3.36 Å)", "S1": "4 Lu (2 at 2.66 and 2 at 2.69 Å)", "S2": "4 Lu (2 at 2.61 and 2 at 2.70 Å)"}, "shortest_distances_of_other_pairs_Å": {"Lu–Lu": 3.91}, "lowest_mixture_of_other_formulas": [{"formula": "Lu2S3", "space_group": "Fddd", "share_of_atoms": 0.606, "formation_energy_eV_per_atom": -2.335, "structure_is_by_analogy": true}, {"formula": "Lu2Po3", "space_group": "Fddd", "share_of_atoms": 0.303, "formation_energy_eV_per_atom": -1.201, "structure_is_by_analogy": true}, {"formula": "Po", "space_group": "P3_221", "share_of_atoms": 0.091, "formation_energy_eV_per_atom": -0.024, "lies_below_the_elements_reference": true, "structure_is_by_analogy": true}], "energy_above_that_mixture_meV_per_atom": 6}, "notes_on_the_results": {"notes": ["Through its 4 S, Lu shares edges with 4 Lu, and corners with 4 Lu (Lu–S–Lu 97 to 151°). That count leaves out Po.", "The formation energy is relative to hcp Lu (ferromagnetic in r²SCAN+rVV10, unlike the real metal; the moments lower that metal by about 25 meV per Lu atom), simple cubic Po and orthorhombic S₈.", "The relaxed crystal is itself among the listed phases, one built by analogy with a form of Dy₄Te₃S₄.", "No moments survive from a start with parallel spins.", "The band gap is direct, at the zone-boundary point k = (0, 0, 0.5). Here k is in the reciprocal axes of the conventional cell."]}, "run_times": {"relaxation_and_ground_state": ["The learned potential PET-MAD, first guess at the structure, which DFT may not use (11 atoms): 12 s on 4 vCPUs (Intel Xeon).", "Our DFT code, r²SCAN+rVV10 single point, 2 runs (11 atoms): 23 s (3×3×3 k-mesh) and 93 s (36 k-points, spin-polarised) on 4 vCPUs (Intel Xeon).", "Our DFT code, r²SCAN+rVV10 single point (11 atoms, 135 k-points): 9 s on 16 vCPUs (AMD EPYC).", "Our DFT code, r²SCAN+rVV10 relaxation (11 atoms, 36 k-points, 9 steps): 37 s on 16 vCPUs (AMD EPYC).", "Our DFT code, r²SCAN+rVV10 single point with band energies (11 atoms, 36 k-points, bands at 93 k-points): 30 s on 16 vCPUs (Intel Xeon).", "Our DFT code, r²SCAN+rVV10 single point with band energies, 2 runs (11 atoms, 36 k-points): 39 s (bands at 15 k-points) and 44 s (bands at 20 k-points) on 4 vCPUs (Intel Xeon).", "Our DFT code, r²SCAN+rVV10+SOC single point with band energies, 2 runs (11 atoms, 3×3×3 k-mesh): 69 s (bands at 11 k-points) and 20 min (with a search for the band edges over many further k-points) on 16 vCPUs (Intel Xeon).", "Together these used 6.3 vCPU-hours."]}}